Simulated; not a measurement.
{"formula": "LiHgZn2F8", "space_group": "Cmmm", "property": "magnetic ground state among collinear orders", "method": {"name": "r²SCAN", "program": "dft", "known_error": "On insulators without a U in our tests, it told rightly whether a magnet has a net moment or is an antiferromagnet in 124 of 135, missed measured ordered moments by 0.4 μB on average, and gave an order to 9 of 22 that really have none. Its competing phases and elements may have used any of our builds. Put on one zero, their energies agreed within 0.13 meV per atom in nine of ten, but about one magnetic run in fifty ended in another state."}, "notes": ["The moments are spins alone, and a site's is that within a sphere whose radius is about 0.4 of its atom's shortest bond.", "A label such as F3 counts that element's sites, in the structure's order.", "The values with spin–orbit coupling rest on a further run, with no atom moved and the spins started along c. All the others leave it out."], "caution": "Some of these results are doubtful; see the notes after them.", "values": {"magnetic_order": "antiferromagnetic", "kind_of_order_is_decided_in_this_method": true, "net_moment_μB_per_formula_unit": 0.0, "site_moments_μB": {"Hg": [0.28, -0.28], "F3": [0.14, -0.14]}, "with_spin_orbit": {"sizes_of_spin_moments_μB": {"Hg": 0.28}}, "without_it_on_the_same_k_points": {"sizes_of_spin_moments_μB": {"Hg": 0.28}}, "list_of_orders": [{"order": "the ground state's order (spins opposed in half of the Hg–Hg pairs at 4.93 Å and all at 6.18 Å)", "energy_meV_per_magnetic_atom": -10.8}, {"order": "spins opposed in half of the Hg–Hg pairs at 4.93 Å and none at 6.18 Å", "energy_meV_per_magnetic_atom": -8.5}, {"order": "spins opposed in all of the Hg–Hg pairs at 4.93 Å and all at 6.18 Å", "energy_meV_per_magnetic_atom": -1.8}, {"order": "spins opposed in none of the Hg–Hg pairs at 4.93 Å and all at 6.18 Å", "energy_meV_per_magnetic_atom": -1.3}, {"order": "parallel spins", "energy_meV_per_magnetic_atom": 0}]}, "structure": {"cell": {"a": 6.804, "b": 7.123, "c": 6.179}, "sites": [["Li", "2a", 0, 0, 0], ["Hg", "2d", 0, 0, 0.5], ["Zn", "4l", 0, 0.5, 0.2387], ["F", "4i", 0, 0.3116, 0], ["F", "4j", 0, 0.327, 0.5], ["F", "8o", 0.1995, 0, 0.2383]], "relaxed_in": "r²SCAN", "starting_structure": "a calculated one from the Alexandria database"}, "ground_state": {"method": "r²SCAN", "program": "dft", "energy_above_hull_meV_per_atom": 34}, "notes_on_the_results": {"notes": ["By their coarse meshes of k-points, the list's energies can be several meV off.", "Spins are opposed in half of the Hg–Hg pairs at 4.93 Å and in all at 6.18 Å. The spins form alternating (111) layers, 3.8 Å apart.", "This is the lowest state found from seven collinear starts. The list's distances and energies, per Hg, are from rougher runs with fewer k-points, on the structure relaxed from parallel spins. With the full k-points, and relaxed only where that promised a gain, this state lies 10.8 meV per Hg below parallel spins. Relaxing this order promised next to no gain, so its structure is the one to which the parallel start relaxed. The list leaves out further states, from 0.0 up.", "In r²SCAN, a gap as narrow as this crystal's is often half the real one, or less."]}}